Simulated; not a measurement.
{"formula": "CsNaTiO3", "space_group": "Cmcm", "property": "Seebeck coefficient against doping and temperature", "of": {"carriers": "holes"}, "method": {"name": "Boltzmann equation at a constant relaxation time, on r²SCAN's bands with spin–orbit coupling", "program": "The DFT code and BoltzTraP2 26.3.1", "known_error": "In our only tests with gaps over 1 eV in r²SCAN, on three oxides and TiCoSb, whose gaps reach 2.2 eV, it fell short of all 14 measured coefficients, typically by a third."}, "notes": ["BoltzTraP2 interpolated the bands from 161 k-points that symmetry leaves distinct, and misses further points near the edges by about 2 meV.", "Each mass is that of one parabolic band with as many holes and the same conductivity or Seebeck coefficient.", "While one sign of carrier conducts, the coefficient depends on how the relaxation time changes with energy, and not on its length. The second set of values has scattering in proportion to the density of states, which in doped crystals missed measurements by more, nearly always falling short, and sometimes had the wrong sign.", "Doping only moves the Fermi level in the static crystal's bands, which is crude at 10²¹ per cm³. Phonon drag and polarons are left out, and whether the crystal can be so doped or so heated isn't calculated.", "The remaining notes are on the crystal's structure and ground state.", "In a wide-gap oxide of Ti, V, Nb, Ta, Mo or W, the gap in r²SCAN is typically 0 to 15% below the measured edge of absorption, by our tests."], "caution": "Some of these results are doubtful; see the notes after them.", "values": {"net_doping_per_cm3": [1e+18, 1e+19, 1e+20, 1e+21], "seebeck_coefficient_microvolt_per_K": {"300 K": [720, 522, 324, 129], "600 K": [786, 587, 389, 194], "900 K": [832, 634, 436, 241]}, "seebeck_coefficient_with_scattering_by_density_of_states_microvolt_per_K": {"300 K": [693, 495, 302, 122], "600 K": [754, 556, 357, 158], "900 K": [788, 590, 392, 193]}, "seebeck_coefficient_by_axis_microvolt_per_K": {"a": {"300 K": [860, 664, 477, 342], "600 K": [946, 748, 548, 335], "900 K": [942, 743, 544, 338]}, "b": {"300 K": [651, 452, 255, 75], "600 K": [753, 555, 359, 182], "900 K": [825, 627, 430, 243]}, "c": {"300 K": [720, 522, 324, 124], "600 K": [773, 575, 376, 178], "900 K": [814, 616, 418, 222]}}, "conductivity_over_relaxation_time_1e18_per_ohm_m_s": {"300 K": [0.013, 0.13, 1.3, 12], "600 K": [0.011, 0.11, 1.1, 10], "900 K": [0.0092, 0.091, 0.91, 8.7]}, "conductivity_over_relaxation_time_by_axis_1e18_per_ohm_m_s": {"a": {"300 K": [0.00067, 0.0067, 0.067, 0.93], "600 K": [0.0024, 0.024, 0.25, 3.1], "900 K": [0.0038, 0.038, 0.39, 4.3]}, "b": {"300 K": [0.0013, 0.013, 0.12, 0.67], "600 K": [0.0007, 0.007, 0.069, 0.57], "900 K": [0.00054, 0.0054, 0.053, 0.49]}, "c": {"300 K": [0.036, 0.36, 3.6, 34], "600 K": [0.03, 0.3, 2.9, 27], "900 K": [0.023, 0.23, 2.3, 21]}}, "fermi_level_below_the_valence_band_top_eV": {"300 K": [-0.15, -0.09, -0.03, 0.05], "600 K": [-0.36, -0.24, -0.12, 0.01], "900 K": [-0.59, -0.41, -0.23, -0.04]}, "conductivity_mass_in_electron_masses": {"300 K": [2.2, 2.2, 2.2, 2.4], "600 K": [2.6, 2.6, 2.6, 2.7], "900 K": [3.1, 3.1, 3.1, 3.2]}, "seebeck_mass_in_electron_masses": {"300 K": [5.8, 5.8, 5.7, 4.9], "600 K": [4.8, 4.8, 4.8, 4.6], "900 K": [4.6, 4.6, 4.6, 4.5]}, "highest_power_factor_over_relaxation_time_1e10_W_per_m_K2_s": {"300 K": 22, "600 K": 39, "900 K": 50}, "doping_at_that_power_factor_per_cm3": {"300 K": 6e+20, "600 K": 1e+21, "900 K": 1e+21}, "seebeck_coefficient_at_that_power_factor_microvolt_per_K": {"300 K": 178, "600 K": 194, "900 K": 241}, "gap_of_these_bands_eV": 3.94}, "structure": {"cell": {"a": 6.007, "b": 11.207, "c": 5.627}, "sites": [["Cs", "4c", 0, 0.2317, 0.25], ["Na", "4c", 0, 0.9265, 0.25], ["Ti", "4c", 0, 0.5484, 0.25], ["O", "4c", 0, 0.7045, 0.25], ["O", "8e", 0.2885, 0, 0]], "relaxed_in": "r²SCAN", "starting_structure": "a calculated one from the Materials Project"}, "ground_state": {"method": "r²SCAN", "program": "dft", "energy_above_hull_meV_per_atom": 0, "magnetic_order": "none"}, "notes_on_the_results": {"notes": ["The bands have a gap of 3.94 eV, against a gap of 3.94 eV without spin–orbit coupling.", "Within 0.3 eV of their top, the valence bands have maxima at the zone-boundary point k = (0, 1, 0) (one valley), at a point near k = (0, 1, 0.13) (2 valleys, 0.13 eV lower), at the zone-boundary point k = (0.5, 0.5, 0) (one valley, 0.21 eV lower), at a point near k = (0, 0, 0.11) (2 valleys, 0.21 eV lower) and further off at other points. Here k is in the reciprocal axes of the conventional cell. Valleys with a barrier of under 15 meV between them count as one.", "The values without an axis are for grains of all orientations side by side. It can conduct under 5% as well along a and along b as it does at best, so the coefficient there is of little use.", "The highest power factor is sought among the dopings of 10¹⁷ to 10²¹ per cm³ that give the coefficient the carriers' own sign, and leave the Fermi level within 0.5 eV of the gap. At 600 and 900 K it is still rising at one of those limits."]}, "run_times": {"this_property": ["r²SCAN+SOC single point with band energies, 2 runs (12 atoms, 48 k-points): 11 s (bands at 45 k-points) and 39 s (bands at 148 k-points) on 16 vCPUs (Intel Xeon).", "BoltzTraP2, band interpolation and Boltzmann transport (12 atoms, 11 bands, 161 irreducible k-points): 5 s on 4 vCPUs (Intel Xeon).", "BoltzTraP2, band interpolation and search for valleys (12 atoms, 11 bands, 161 irreducible k-points): 2 s on 4 vCPUs (Intel Xeon).", "Together these used 14 vCPU-minutes."]}}